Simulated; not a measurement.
{"reaction": "Si2H6 → SiH(SiH3) + H2", "what": "Reductive elimination of H–H from disilane, in the gas", "ligands": {"SiH3": "silyl"}, "about": "Each species is calculated as one uncharged molecule in vacuum, in its lowest form found, whatever its form in a real solid, liquid or vapour. Molecules are chosen to fill series, and some have never been made.", "series": ["Reductive elimination of H–H from SiH3Z, in the gas"], "method": {"program": "The DFT code, in Gaussian basis sets, with all electrons and scalar relativity (X2C).", "structures": "Shapes, conformers and spins were searched with the learned potential OrbMol-v2. The lowest few of each spin were then relaxed in PBE0-D3(BJ), which also gave the harmonic vibrations. That used x2c-TZVPPall on C and H, and the energies' basis on other atoms.", "energies": "Single points on those structures, each with a search for lower electronic states, in x2c-TZVPPall (quadruple zeta from K on) with added diffuse functions, and with no counterpoise correction. Open shells are unrestricted, and so is a singlet where that lowers it. Each species has the spin that is lowest in ωB97M-V, which is the main method. ωB97M(2) is a double hybrid.", "CCSD(T)": "On restricted Hartree–Fock orbitals, in x2c-TZVPPall, plus MP2's change on going to x2c-QZVPPall with added diffuse functions. Hf to Hg instead have cc-pwCVTZ-PP and cc-pwCVQZ-PP, with core potentials. The valence is correlated, with any shells just under it, and the rest is frozen. It isn't extrapolated to a complete basis.", "thermal_terms": "An ideal gas at 1 bar, of rigid rotors with PBE0-D3(BJ)'s unscaled harmonic vibrations. The entropy of modes under about 100 cm⁻¹ is damped by Grimme's formula. Only one conformer counts, so entropies and free energies of floppy molecules are rough. All the methods share these terms, and the spin–orbit shift.", "charges_and_bond_orders": "Intrinsic charges and spin populations come from the DFT code's own form of intrinsic atomic orbitals, and bond orders are Wiberg–Mayer indices in similar orbitals.", "spin_orbit_coupling": "Only degenerate radicals' first-order lowering is counted, from their PBE0 orbitals, or for a free atom from the DFT code's built-in PBE atom."}, "check_against_measurements": "On 16 measured enthalpies of reductive elimination (of H2, CH4, SiH4 or a halogen, mostly from groups 13 and 14), ωB97M-V is off by a mean of 11 kJ/mol (3.7%), and passes the marks that were set beforehand. Its changes between like molecules are 14% off, and 16 of the 16 clear ones have the right sign. The other methods' mean errors are PBE0-D3(BJ) 2.6% on 17, r²SCAN-D4 5.1% on 17, ωB97M(2) 2.3%, CCSD(T) 2.1% on 17. Cases that the two ωB97M functionals were probably fitted to don't count for those.", "check_of_the_search": "Of 139 random reactions that were searched again, with 2.5 times the effort and other random starts, 0 of 263 species and 2 of 32 saddles came out over 4 kJ/mol lower. The largest fall in a barrier was 41 kJ/mol (13%). The reaction enthalpies moved by a mean of 0.1 kJ/mol (0.04%). That leaves out 1 whose repeat hadn't ended.", "doubts": ["Some of these results are doubtful; see the notes after them."], "products_less_reactants": {"enthalpy_at_298_K_kJ_per_mol": {"ωB97M-V": 231.3, "PBE0-D3(BJ)": 245.7, "r²SCAN-D4": 247.2, "ωB97M(2)": 236.8, "CCSD(T)": 233.0}, "agreement": "The 5 values agree on its sign. They span 16 kJ/mol, or 7% of ωB97M-V's.", "its_parts_kJ_per_mol": {"ωB97M-V electronic energy": 245.6, "spin–orbit shift": 0.0, "PBE0-D3(BJ) zero-point energy": -22.4, "heating to 298 K": 8.1}, "PBE0-D3(BJ)_entropy_at_298_K_J_per_mol_K": 141, "ωB97M-V_Gibbs_energy_at_1_bar_kJ_per_mol": {"298 K": 189, "500 K": 160, "700 K": 131}, "D3(BJ)_dispersion's_part_of_PBE0's_value_kJ_per_mol": 1.9}, "barrier": {"path": "One step, in the reactant's spin, in which a hydrogen moves from the centre to the ligand, which leaves. No other mechanism was searched, and one may be faster.", "search": "It's the lowest found in 16 tries with the learned potential OrbMol-v2, refined in PBE0-D3(BJ). It was followed downhill to both sides in PBE0-D3(BJ) too.", "check_against_measurements": "A check on 9 measured activation energies (of β-hydride elimination from alkyls of B, Al and Ga, and of the decay of SiH4, Si2H6 and GeH4) missed its marks, as only 5 gave a saddle in PBE0. With ωB97M-V added for such saddles, 9 of the same cases give one, and ωB97M-V is off by a mean of 10 kJ/mol (6.3%), and most on Si2H6, whose saddle lies under its products. Its changes between like molecules are 83% off, and too few are clear for a verdict.", "notes": ["In enthalpy the saddle lies below the separate products, so parting those takes more than this barrier."], "from_the_separate_reactants_to_the_saddle_without_tunnelling": {"enthalpy_at_298_K_kJ_per_mol": {"ωB97M-V": 208.9, "PBE0-D3(BJ)": 201.0, "r²SCAN-D4": 198.3, "ωB97M(2)": 217.2, "CCSD(T)": 215.9}, "agreement": "The 5 values agree on its sign. They span 19 kJ/mol, or 9% of ωB97M-V's.", "its_parts_kJ_per_mol": {"ωB97M-V electronic energy": 218.9, "spin–orbit shift": 0.0, "PBE0-D3(BJ) zero-point energy": -10.0, "heating to 298 K": 0.0}, "PBE0-D3(BJ)_entropy_at_298_K_J_per_mol_K": 21, "ωB97M-V_Gibbs_energy_at_1_bar_kJ_per_mol": {"298 K": 203, "500 K": 199, "700 K": 195}, "D3(BJ)_dispersion's_part_of_PBE0's_value_kJ_per_mol": -0.5}, "saddle_in_PBE0-D3(BJ)": {"imaginary_wavenumber_cm⁻¹": 949, "breaking": [{"bond": "Si–H", "length_Å": 1.635, "order": 0.69}, {"bond": "Si–H", "length_Å": 1.549, "order": 0.69}], "forming": [{"bond": "H–H", "length_Å": 1.11, "order": 0.24}], "moving_hydrogen's_intrinsic_charge_e": 0.08, "centre's_intrinsic_charge_e": -0.04, "atoms_Å": "Si 0.000 0.000 0.000; H 1.119 -0.052 -1.069; H 1.631 0.083 -0.093; H 0.132 1.425 0.442; Si 0.893 -1.353 1.695; H 1.627 -2.464 1.032; H 1.795 -0.674 2.661; H -0.228 -1.939 2.478"}}, "rates": {"method": "Transition-state theory for this one path, with no tunnelling or recrossing. It's capped where the step or its reverse would outrun the collisions of hard spheres 5 Å across. It's the forward rate alone, in the high-pressure limit, so a small molecule at a reactor's pressure can be far slower, and a surface far faster. The rates aren't checked against measurements, and an error of 10 kJ/mol changes one 8-fold at 300 °C. The methods share their entropies, whose error can be tenfold too, and isn't in the spread.", "200 °C": {"log10_of_the_rate_per_s": {"ωB97M-V": -9.0, "PBE0-D3(BJ)": -9.3, "r²SCAN-D4": -9.4, "ωB97M(2)": -9.9, "CCSD(T)": -9.8}, "spread_across_methods_in_powers_of_ten": 0.9, "in_ωB97M-V": {"set_by": "the saddle", "ΔH_kJ_per_mol": 208, "log10_of_the_prefactor_of_exp(−ΔH/RT)_per_s": 14.0}}, "300 °C": {"log10_of_the_rate_per_s": {"ωB97M-V": -4.9, "PBE0-D3(BJ)": -4.5, "r²SCAN-D4": -4.7, "ωB97M(2)": -5.6, "CCSD(T)": -5.5}, "spread_across_methods_in_powers_of_ten": 1.1, "in_ωB97M-V": {"set_by": "the saddle", "ΔH_kJ_per_mol": 208, "log10_of_the_prefactor_of_exp(−ΔH/RT)_per_s": 14.1}}, "400 °C": {"log10_of_the_rate_per_s": {"ωB97M-V": -2.0, "PBE0-D3(BJ)": -1.4, "r²SCAN-D4": -1.3, "ωB97M(2)": -2.7, "CCSD(T)": -2.5}, "spread_across_methods_in_powers_of_ten": 1.3, "in_ωB97M-V": {"set_by": "the saddle", "ΔH_kJ_per_mol": 208, "log10_of_the_prefactor_of_exp(−ΔH/RT)_per_s": 14.1}}}, "species": [{"species": "Si2H6", "name": "disilane", "formula": "H6Si2", "spin": "singlet", "starts_relaxed": {"by the learned potential": 16, "by DFT, until clearly higher": 4}, "in_PBE0-D3(BJ)": {"bonds_to_the_centre": [{"ligand": "H", "count": 3, "distances_Å": {"Si–H": 1.487}, "bond_order": 0.97, "relaxed_force_constant_N_per_m": 280, "ligand's_intrinsic_charge_e": -0.1}, {"ligand": "SiH3", "count": 1, "distances_Å": {"Si–Si": 2.338}, "bond_order": 1.01, "relaxed_force_constant_N_per_m": 170, "ligand's_intrinsic_charge_e": 0.0}], "angles_degrees": {"H–Si–H": [109], "H–Si–Si": [110]}, "centre's_charge_e": {"intrinsic": 0.3}, "dipole_moment_D": 0.0, "highest_filled_level_eV": -8.38, "orbital_gap_eV": 8.18, "zero_point_energy_kJ_per_mol": 127.6, "entropy_at_298_K_J_per_mol_K": 274, "strongest_harmonic_infrared_bands_[cm⁻¹,km/mol]": [[362, 36], [834, 469], [945, 149], [2204, 104], [2224, 351]], "atoms_Å": "Si 0.000 0.000 0.000; H 0.661 -0.787 -1.074; H -1.338 0.432 -0.483; H -0.184 -0.876 1.187; Si 1.300 1.860 0.560; H 1.485 2.737 -0.627; H 2.638 1.428 1.043; H 0.639 2.648 1.634"}}, {"species": "SiH(SiH3)", "name": "hydrido(silyl)silicon", "formula": "H4Si2", "spin": "singlet", "spins_tried": ["singlet", "triplet"], "starts_relaxed": {"by the learned potential": 50, "by DFT, until clearly higher": 6}, "in_PBE0-D3(BJ)": {"bonds_to_the_centre": [{"ligand": "H", "count": 1, "distances_Å": {"Si–H": 1.527}, "bond_order": 0.97, "relaxed_force_constant_N_per_m": 233, "ligand's_intrinsic_charge_e": -0.1}, {"ligand": "SiH3", "count": 1, "distances_Å": {"Si–Si": 2.382}, "bond_order": 1.04, "relaxed_force_constant_N_per_m": 133, "ligand's_intrinsic_charge_e": -0.03}], "angles_degrees": {"H–Si–Si": [88]}, "centre's_charge_e": {"intrinsic": 0.14, "Bader": 0.8}, "dipole_moment_D": 0.22, "highest_filled_level_eV": -6.7, "orbital_gap_eV": 3.35, "zero_point_energy_kJ_per_mol": 78.8, "entropy_at_298_K_J_per_mol_K": 285, "strongest_harmonic_infrared_bands_[cm⁻¹,km/mol]": [[849, 186], [2028, 152], [2163, 60], [2188, 84], [2208, 112]], "atoms_Å": "Si 0.000 0.000 0.000; H 1.382 -0.412 -0.502; Si 0.457 -1.234 1.985; H 0.494 -2.667 1.561; H 1.783 -0.897 2.578; H -0.573 -1.107 3.051"}}, {"species": "H2", "name": "hydrogen", "formula": "H2", "smiles": "[H][H]", "spin": "singlet"}], "notes_on_the_results": {"doubts": ["The DFT code warned of SiH(SiH3) in r²SCAN-D4 (unstable start), so that method's value is less sure."]}, "run_times": ["search over shapes, conformers and spins, with the learned potential OrbMol-v2, 3 runs (2 to 8 atoms): 10 to 18 s each on 4 vCPUs (AMD EPYC).", "PBE0-D3(BJ) relaxations and vibrations, in the DFT code, 3 runs (2 to 8 atoms): 3 to 40 s each on 4 vCPUs (AMD EPYC).", "single points in four functionals, with PBE0's charges and bond orders, in the DFT code, 4 runs (2 to 8 atoms): 10 to 30 s each on 4 vCPUs (AMD EPYC).", "CCSD(T) in a triple-zeta basis, and MP2 in a quadruple-zeta one, in the DFT code, 2 runs (8 atoms): 6 to 8 s each on 8 vCPUs (AMD EPYC).", "CCSD(T) in a triple-zeta basis, and MP2 in a quadruple-zeta one, in the DFT code, 2 runs (2 to 6 atoms): 3 to 9 s each on 4 vCPUs (AMD EPYC).", "search for the saddle point, with the learned potential OrbMol-v2 (8 atoms): 40 s on 4 vCPUs (Intel Xeon).", "PBE0-D3(BJ) saddle search and vibrations, in the DFT code (8 atoms): 36 s on 4 vCPUs (AMD EPYC)."]}